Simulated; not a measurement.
{"material": "amorphous Tb₀.₇La₀.₃O₁.₅ on GaN", "family": "amorphous insulators on GaN and silicon carbide", "design": {"channel": "GaN", "host": "Tb", "guest": "La", "share": 0.3, "nitrogen": 0}, "what": "one periodic stack of amorphous Tb₀.₇La₀.₃O₁.₅ and GaN(0001), with two interfaces", "formula": "Ga120La12Tb28H18N120O69", "method": "Quenched from the melt with the learned potential PET-MAD, and partly relaxed in r²SCAN (our DFT code) with the channel's inner planes held. The barriers use this stack's line-up, HSE06 edges for the channel, and dielectric-dependent PBE0 edges for the vibrating glass. The channel is two mirrored halves, whose backs are capped with hydrogen and face each other across a gap.", "check_against_measurements": {"summary": "Barriers for holes were compared with 18 photoemission values from three groups, mostly of simple oxides on GaN. A change of insulator within one group's values was 0.63 eV off, against 1.03 eV for predicting no change, but among the metal oxides alone it was hardly better than predicting no change. Barriers for electrons failed the same check (1.6 eV off, no better than no change), and oxynitrides, the interface's own dipole and the other properties are unchecked.", "properties": {"barrier for holes": {"bar": "missed, with an error in a change of 0.63 eV, where 0.5 was allowed and predicting no change gives 1.03", "least_change_taken_as_resolved": "0.65 eV"}}, "failed": {"barrier for electrons": "an error in a change of 1.63 eV, against a bar of 0.50 and 1.60 for predicting no change"}}, "known_limit": "Against 12 measured cases on GaN and SiC, ten of this method's conduction edges were within about 0.8 eV, as often high as low. MgO's was about 3 eV too low, and that of an oxide of Al and Ti 1.5 eV too high. So a change in the barrier for electrons between insulators was no better than predicting none. Where our DFT code holds a lanthanide's 4f shell in the core, it uses pslibrary's PAW files with an added f projector. That projector was set by agreement with VASP, so a repeat in VASP isn't wholly independent.", "caveats": ["The learned potential treated Tb as Y. DFT has Tb with its 4f shell in the core, so the edges leave out any 4f levels.", "By our own rule, a cell is partly crystallised if its cations' strongest Bragg peak is over half a perfect crystal's. Glassy ones have 0.15 to 0.4 of it, and some lie between.", "The hybrid's gaps of these glasses can miss those of real films by about 2 eV either way. Silica's is 9.9 eV against a measured 8.9 (Afanas'ev and Stesmans, 2000), and MgO's barriers on GaN are 2.3 eV for holes and 0.1 for electrons, against a measured 1.2 and 2.8 (Supardan and colleagues, 2019)."], "quench_ps": 13.8, "partly_crystallised": false, "strongest_bragg_peak_of_the_cations": 0.419, "barriers_ev": {"electrons": 1.689, "holes": 0.506}, "r2scan_gap_at_one_k_point_ev": 1.892, "largest_force_left_ev_angstrom": 0.229, "structure_from_learned_potential": {"lattice_angstrom": [[9.567, 5.524, 0.0], [-9.567, 5.524, 0.0], [0.0, 0.0, 47.639]], "sites_fractional": [["Ga", 0.9957, 0.4942, 0.5895], ["Ga", 0.1657, 0.8312, 0.5817], ["Ga", 0.0027, 0.9995, 0.5883], ["Ga", 0.1657, 0.3338, 0.5919], ["Ga", 0.3305, 0.6658, 0.59], ["Ga", 0.3302, 0.1657, 0.5921], ["Ga", 0.4988, 0.4969, 0.5815], ["Ga", 0.6599, 0.8243, 0.589], ["Ga", 0.502, 0.0022, 0.591], ["Ga", 0.6679, 0.3346, 0.5884], ["Ga", 0.8349, 0.6651, 0.5882], ["Ga", 0.8296, 0.1542, 0.5918], ["N", 0.1639, 0.6624, 0.5751], ["N", 0.3338, 0.0011, 0.5765], ["N", 0.1688, 0.1701, 0.5762], ["N", 0.3317, 0.4999, 0.576], ["N", 0.4969, 0.8332, 0.5762], ["N", 0.4959, 0.3278, 0.5751], ["N", 0.6666, 0.6626, 0.5742], ["N", 0.83, 0.9894, 0.5754], ["N", 0.6677, 0.1656, 0.5764], ["N", 0.834, 0.4992, 0.5746], ["N", 0.0002, 0.832, 0.5739], ["N", 0.9967, 0.3265, 0.577], ["Ga", 0.166, 0.6643, 0.5337], ["Ga", 0.3357, 0.0024, 0.5344], ["Ga", 0.1675, 0.1679, 0.5352], ["Ga", 0.3309, 0.4995, 0.5341], ["Ga", 0.4998, 0.8338, 0.535], ["Ga", 0.4995, 0.3308, 0.5338], ["Ga", 0.6682, 0.6681, 0.5333], ["Ga", 0.8329, 0.9992, 0.5348], ["Ga", 0.6677, 0.1663, 0.5353], ["Ga", 0.8337, 0.4998, 0.5343], ["Ga", 0.9987, 0.8336, 0.5332], ["Ga", 0.999, 0.3313, 0.5356], ["N", 0.0, 0.5, 0.521], ["N", 0.1667, 0.8333, 0.521], ["N", 0.0, 0.0, 0.521], ["N", 0.1667, 0.3333, 0.521], ["N", 0.3333, 0.6667, 0.521], ["N", 0.3333, 0.1667, 0.521], ["N", 0.5, 0.5, 0.521], ["N", 0.6667, 0.8333, 0.521], ["N", 0.5, 0.0, 0.521], ["N", 0.6667, 0.3333, 0.521], ["N", 0.8333, 0.6667, 0.521], ["N", 0.8333, 0.1667, 0.521], ["Ga", 0.0, 0.5, 0.4799], ["Ga", 0.1667, 0.8333, 0.4799], ["Ga", 0.0, 0.0, 0.4799], ["Ga", 0.1667, 0.3333, 0.4799], ["Ga", 0.3333, 0.6667, 0.4799], ["Ga", 0.3333, 0.1667, 0.4799], ["Ga", 0.5, 0.5, 0.4799], ["Ga", 0.6667, 0.8333, 0.4799], ["Ga", 0.5, 0.0, 0.4799], ["Ga", 0.6667, 0.3333, 0.4799], ["Ga", 0.8333, 0.6667, 0.4799], ["Ga", 0.8333, 0.1667, 0.4799], ["N", 0.1667, 0.6667, 0.4665], ["N", 0.3333, 1.0, 0.4665], ["N", 0.1667, 0.1667, 0.4665], ["N", 0.3333, 0.5, 0.4665], ["N", 0.5, 0.8333, 0.4665], ["N", 0.5, 0.3333, 0.4665], ["N", 0.6667, 0.6667, 0.4665], ["N", 0.8333, 1.0, 0.4665], ["N", 0.6667, 0.1667, 0.4665], ["N", 0.8333, 0.5, 0.4665], ["N", 0.0, 0.8333, 0.4665], ["N", 1.0, 0.3333, 0.4665], ["Ga", 0.1667, 0.6667, 0.4254], ["Ga", 0.3333, 1.0, 0.4254], ["Ga", 0.1667, 0.1667, 0.4254], ["Ga", 0.3333, 0.5, 0.4254], ["Ga", 0.5, 0.8333, 0.4254], ["Ga", 0.5, 0.3333, 0.4254], ["Ga", 0.6667, 0.6667, 0.4254], ["Ga", 0.8333, 1.0, 0.4254], ["Ga", 0.6667, 0.1667, 0.4254], ["Ga", 0.8333, 0.5, 0.4254], ["Ga", 0.0, 0.8333, 0.4254], ["Ga", 1.0, 0.3333, 0.4254], ["N", 0.0, 0.5, 0.412], ["N", 0.1667, 0.8333, 0.412], ["N", 0.0, 0.0, 0.412], ["N", 0.1667, 0.3333, 0.412], ["N", 0.3333, 0.6667, 0.412], ["N", 0.3333, 0.1667, 0.412], ["N", 0.5, 0.5, 0.412], ["N", 0.6667, 0.8333, 0.412], ["N", 0.5, 0.0, 0.412], ["N", 0.6667, 0.3333, 0.412], ["N", 0.8333, 0.6667, 0.412], ["N", 0.8333, 0.1667, 0.412], ["Ga", 0.0, 0.5, 0.3709], ["Ga", 0.1667, 0.8333, 0.3709], ["Ga", 0.0, 0.0, 0.3709], ["Ga", 0.1667, 0.3333, 0.3709], ["Ga", 0.3333, 0.6667, 0.3709], ["Ga", 0.3333, 0.1667, 0.3709], ["Ga", 0.5, 0.5, 0.3709], ["Ga", 0.6667, 0.8333, 0.3709], ["Ga", 0.5, 0.0, 0.3709], ["Ga", 0.6667, 0.3333, 0.3709], ["Ga", 0.8333, 0.6667, 0.3709], ["Ga", 0.8333, 0.1667, 0.3709], ["N", 0.1667, 0.6667, 0.3575], ["N", 0.3333, 1.0, 0.3575], ["N", 0.1667, 0.1667, 0.3575], ["N", 0.3333, 0.5, 0.3575], ["N", 0.5, 0.8333, 0.3575], ["N", 0.5, 0.3333, 0.3575], ["N", 0.6667, 0.6667, 0.3575], ["N", 0.8333, 1.0, 0.3575], ["N", 0.6667, 0.1667, 0.3575], ["N", 0.8333, 0.5, 0.3575], ["N", 0.0, 0.8333, 0.3575], ["N", 1.0, 0.3333, 0.3575], ["H", 0.3333, 1.0, 0.336], ["H", 0.1667, 0.1667, 0.336], ["H", 0.3333, 0.5, 0.336], ["H", 0.5, 0.8333, 0.336], ["H", 0.6667, 0.6667, 0.336], ["H", 0.6667, 0.1667, 0.336], ["H", 0.8333, 0.5, 0.336], ["H", 0.0, 0.8333, 0.336], ["H", 1.0, 0.3333, 0.336], ["Ga", 0.004, 0.5014, 0.9991], ["Ga", 0.1635, 0.8313, 0.009], ["Ga", 0.0036, 0.9976, 0.9959], ["Ga", 0.1641, 0.3318, 0.0017], ["Ga", 0.3377, 0.6793, 0.001], ["Ga", 0.3312, 0.1671, 0.0086], ["Ga", 0.4939, 0.4987, 0.9982], ["Ga", 0.6702, 0.839, 0.0011], ["Ga", 0.4975, 0.0098, 0.0015], ["Ga", 0.6698, 0.3338, 0.9956], ["Ga", 0.8307, 0.6635, 0.9985], ["Ga", 0.8375, 0.167, 0.9962], ["N", 0.1668, 0.6671, 0.0152], ["N", 0.3282, 0.9993, 0.0166], ["N", 0.1629, 0.1628, 0.0145], ["N", 0.3322, 0.5054, 0.0132], ["N", 0.5043, 0.844, 0.0143], ["N", 0.5019, 0.3338, 0.0121], ["N", 0.6636, 0.6649, 0.0127], ["N", 0.8419, 0.0037, 0.0122], ["N", 0.6716, 0.1711, 0.0122], ["N", 0.8331, 0.499, 0.0121], ["N", 0.9962, 0.8316, 0.0133], ["N", 0.998, 0.3329, 0.0136], ["Ga", 0.1663, 0.6639, 0.056], ["Ga", 0.3345, 0.9998, 0.0574], ["Ga", 0.1634, 0.1656, 0.0556], ["Ga", 0.3337, 0.5008, 0.0542], ["Ga", 0.5011, 0.8347, 0.0548], ["Ga", 0.5039, 0.3365, 0.0546], ["Ga", 0.6663, 0.6665, 0.0539], ["Ga", 0.8351, 0.0019, 0.0534], ["Ga", 0.6695, 0.1687, 0.0534], ["Ga", 0.8334, 0.4997, 0.0533], ["Ga", 0.9965, 0.8334, 0.055], ["Ga", 0.9984, 0.3326, 0.0541], ["N", 0.0, 0.5, 0.068], ["N", 0.1667, 0.8333, 0.068], ["N", 0.0, 0.0, 0.068], ["N", 0.1667, 0.3333, 0.068], ["N", 0.3333, 0.6667, 0.068], ["N", 0.3333, 0.1667, 0.068], ["N", 0.5, 0.5, 0.068], ["N", 0.6667, 0.8333, 0.068], ["N", 0.5, 0.0, 0.068], ["N", 0.6667, 0.3333, 0.068], ["N", 0.8333, 0.6667, 0.068], ["N", 0.8333, 0.1667, 0.068], ["Ga", 0.0, 0.5, 0.109], ["Ga", 0.1667, 0.8333, 0.109], ["Ga", 0.0, 0.0, 0.109], ["Ga", 0.1667, 0.3333, 0.109], ["Ga", 0.3333, 0.6667, 0.109], ["Ga", 0.3333, 0.1667, 0.109], ["Ga", 0.5, 0.5, 0.109], ["Ga", 0.6667, 0.8333, 0.109], ["Ga", 0.5, 0.0, 0.109], ["Ga", 0.6667, 0.3333, 0.109], ["Ga", 0.8333, 0.6667, 0.109], ["Ga", 0.8333, 0.1667, 0.109], ["N", 0.1667, 0.6667, 0.1225], ["N", 0.3333, 1.0, 0.1225], ["N", 0.1667, 0.1667, 0.1225], ["N", 0.3333, 0.5, 0.1225], ["N", 0.5, 0.8333, 0.1225], ["N", 0.5, 0.3333, 0.1225], ["N", 0.6667, 0.6667, 0.1225], ["N", 0.8333, 1.0, 0.1225], ["N", 0.6667, 0.1667, 0.1225], ["N", 0.8333, 0.5, 0.1225], ["N", 0.0, 0.8333, 0.1225], ["N", 1.0, 0.3333, 0.1225], ["Ga", 0.1667, 0.6667, 0.1636], ["Ga", 0.3333, 1.0, 0.1636], ["Ga", 0.1667, 0.1667, 0.1636], ["Ga", 0.3333, 0.5, 0.1636], ["Ga", 0.5, 0.8333, 0.1636], ["Ga", 0.5, 0.3333, 0.1636], ["Ga", 0.6667, 0.6667, 0.1636], ["Ga", 0.8333, 1.0, 0.1636], ["Ga", 0.6667, 0.1667, 0.1636], ["Ga", 0.8333, 0.5, 0.1636], ["Ga", 0.0, 0.8333, 0.1636], ["Ga", 1.0, 0.3333, 0.1636], ["N", 0.0, 0.5, 0.177], ["N", 0.1667, 0.8333, 0.177], ["N", 0.0, 0.0, 0.177], ["N", 0.1667, 0.3333, 0.177], ["N", 0.3333, 0.6667, 0.177], ["N", 0.3333, 0.1667, 0.177], ["N", 0.5, 0.5, 0.177], ["N", 0.6667, 0.8333, 0.177], ["N", 0.5, 0.0, 0.177], ["N", 0.6667, 0.3333, 0.177], ["N", 0.8333, 0.6667, 0.177], ["N", 0.8333, 0.1667, 0.177], ["Ga", 0.0, 0.5, 0.2181], ["Ga", 0.1667, 0.8333, 0.2181], ["Ga", 0.0, 0.0, 0.2181], ["Ga", 0.1667, 0.3333, 0.2181], ["Ga", 0.3333, 0.6667, 0.2181], ["Ga", 0.3333, 0.1667, 0.2181], ["Ga", 0.5, 0.5, 0.2181], ["Ga", 0.6667, 0.8333, 0.2181], ["Ga", 0.5, 0.0, 0.2181], ["Ga", 0.6667, 0.3333, 0.2181], ["Ga", 0.8333, 0.6667, 0.2181], ["Ga", 0.8333, 0.1667, 0.2181], ["N", 0.1667, 0.6667, 0.2315], ["N", 0.3333, 1.0, 0.2315], ["N", 0.1667, 0.1667, 0.2315], ["N", 0.3333, 0.5, 0.2315], ["N", 0.5, 0.8333, 0.2315], ["N", 0.5, 0.3333, 0.2315], ["N", 0.6667, 0.6667, 0.2315], ["N", 0.8333, 1.0, 0.2315], ["N", 0.6667, 0.1667, 0.2315], ["N", 0.8333, 0.5, 0.2315], ["N", 0.0, 0.8333, 0.2315], ["N", 1.0, 0.3333, 0.2315], ["H", 0.3333, 1.0, 0.2529], ["H", 0.1667, 0.1667, 0.2529], ["H", 0.3333, 0.5, 0.2529], ["H", 0.5, 0.8333, 0.2529], ["H", 0.6667, 0.6667, 0.2529], ["H", 0.6667, 0.1667, 0.2529], ["H", 0.8333, 0.5, 0.2529], ["H", 0.0, 0.8333, 0.2529], ["H", 1.0, 0.3333, 0.2529], ["O", 0.5099, 0.7512, 0.8196], ["Tb", 0.8775, 0.8994, 0.8705], ["O", 0.0069, 0.5866, 0.6857], ["Tb", 0.1569, 0.1686, 0.654], ["O", 0.3408, 0.6649, 0.6871], ["Tb", 0.0633, 0.6583, 0.7695], ["O", 0.7763, 0.283, 0.8891], ["O", 0.0863, 0.3539, 0.7439], ["O", 0.4538, 0.0398, 0.9659], ["O", 0.3406, 0.7212, 0.9638], ["O", 0.1571, 0.8111, 0.7341], ["O", 0.181, 0.3515, 0.6305], ["Tb", 0.4097, 0.2047, 0.7174], ["O", 0.0685, 0.8156, 0.7996], ["O", 0.3379, 0.1718, 0.6305], ["O", 0.2589, 0.658, 0.7677], ["Tb", 0.6523, 0.5019, 0.7499], ["Tb", 0.4866, 0.8256, 0.651], ["O", 0.239, 0.4713, 0.8551], ["O", 0.7858, 0.6729, 0.6797], ["O", 0.3121, 0.6633, 0.628], ["Tb", 0.6062, 0.6157, 0.8123], ["O", 0.2652, 0.2449, 0.9126], ["O", 0.7882, 0.7394, 0.9042], ["O", 0.7247, 0.7047, 0.774], ["Tb", 0.2704, 0.5975, 0.812], ["O", 0.0369, 0.5183, 0.9617], ["O", 0.7544, 0.2957, 0.6752], ["La", 0.9893, 0.3142, 0.8682], ["O", 0.8017, 0.1125, 0.7205], ["O", 0.4434, 0.0195, 0.9075], ["O", 0.2167, 0.1694, 0.6989], ["O", 0.995, 0.4999, 0.6277], ["Tb", 0.7, 0.8619, 0.7258], ["La", 0.8907, 0.3854, 0.717], ["Tb", 0.5251, 0.1948, 0.6547], ["O", 0.0531, 0.3611, 0.9149], ["O", 0.668, 0.849, 0.9629], ["Tb", 0.3407, 0.2668, 0.7862], ["O", 0.2703, 0.7729, 0.8383], ["La", 0.7219, 0.504, 0.8822], ["Tb", 0.8201, 0.1355, 0.6716], ["O", 0.8214, 0.3114, 0.7714], ["O", 0.7974, 0.0248, 0.779], ["O", 0.8113, 0.8575, 0.8268], ["O", 0.6416, 0.9467, 0.868], ["Tb", 0.8684, 0.3666, 0.9346], ["O", 0.4379, 0.0345, 0.6951], ["Tb", 0.6923, 0.9762, 0.8209], ["Tb", 0.0412, 0.7013, 0.8394], ["Tb", 0.8301, 0.8564, 0.6486], ["O", 0.4785, 0.4908, 0.9598], ["O", 0.5183, 0.2869, 0.8863], ["Tb", 0.9243, 0.9057, 0.7823], ["O", 0.5789, 0.1118, 0.8238], ["O", 0.5699, 0.6226, 0.722], ["O", 0.9867, 0.112, 0.8849], ["La", 0.437, 0.2045, 0.933], ["O", 0.9521, 0.03, 0.6783], ["O", 0.6674, 0.334, 0.9568], ["O", 0.3175, 0.1631, 0.8285], ["O", 0.6614, 0.3572, 0.6258], ["La", 0.3338, 0.9836, 0.8096], ["O", 0.172, 0.3114, 0.9644], ["O", 0.6597, 0.8659, 0.6802], ["O", 0.8191, 0.5249, 0.8404], ["O", 0.3995, 0.1034, 0.767], ["Tb", 0.5605, 0.5732, 0.6791], ["O", 0.0411, 0.9924, 0.9583], ["La", 0.2579, 0.5118, 0.9395], ["O", 0.4738, 0.6896, 0.9157], ["O", 0.5194, 0.8742, 0.7406], ["La", 0.4521, 0.7087, 0.8683], ["La", 0.5202, 0.9105, 0.9387], ["O", 0.4994, 0.0067, 0.6299], ["Tb", 0.584, 0.1195, 0.873], ["O", 0.025, 0.993, 0.6259], ["La", 0.3275, 0.5232, 0.7422], ["Tb", 0.7525, 0.3463, 0.8113], ["Tb", 0.9727, 0.2436, 0.7838], ["La", 0.624, 0.1128, 0.7514], ["O", 0.9235, 0.9086, 0.7343], ["O", 0.0283, 0.8287, 0.8735], ["O", 0.4079, 0.3633, 0.745], ["Tb", 0.8356, 0.5132, 0.6523], ["O", 0.9201, 0.5619, 0.9088], ["O", 0.542, 0.5483, 0.8586], ["O", 0.5064, 0.3618, 0.6809], ["O", 0.8342, 0.678, 0.9603], ["Tb", 0.0433, 0.1625, 0.9318], ["La", 0.333, 0.3101, 0.8661], ["Tb", 0.0345, 0.1445, 0.72], ["O", 0.8514, 0.1744, 0.9575], ["O", 0.0329, 0.3117, 0.6845], ["Tb", 0.3421, 0.8307, 0.7154], ["O", 0.6008, 0.4148, 0.7942], ["O", 0.3657, 0.4789, 0.7934], ["Tb", 0.6494, 0.6757, 0.9406], ["O", 0.8691, 0.2151, 0.8261], ["O", 0.8827, 0.5873, 0.7406], ["O", 0.6222, 0.7703, 0.6266], ["O", 0.1021, 0.1387, 0.7781], ["La", 0.0071, 0.7699, 0.9254], ["O", 0.0392, 0.5275, 0.8093], ["Tb", 0.1479, 0.5072, 0.6579], ["O", 0.6404, 0.3087, 0.7306], ["O", 0.8115, 0.0962, 0.6279], ["O", 0.8433, 0.6824, 0.6258], ["Tb", 0.9711, 0.7548, 0.7101]]}, "structure_after_r2scan": {"lattice_angstrom": [[9.567, 5.524, 0.0], [-9.567, 5.524, 0.0], [0.0, 0.0, 47.639]], "sites_fractional": [["Ga", 0.9955, 0.495, 0.5897], ["Ga", 0.1656, 0.8318, 0.5824], ["Ga", 0.0021, 0.9996, 0.5888], ["Ga", 0.1661, 0.3351, 0.5916], ["Ga", 0.3311, 0.6668, 0.5905], ["Ga", 0.3296, 0.1667, 0.5923], ["Ga", 0.4992, 0.4978, 0.5822], ["Ga", 0.6596, 0.8261, 0.5892], ["Ga", 0.5025, 0.0026, 0.591], ["Ga", 0.6674, 0.3344, 0.5885], ["Ga", 0.8343, 0.6649, 0.5883], ["Ga", 0.832, 0.1564, 0.5918], ["N", 0.1642, 0.6632, 0.5753], ["N", 0.334, 0.0017, 0.5766], ["N", 0.168, 0.17, 0.5762], ["N", 0.3326, 0.5015, 0.5759], ["N", 0.4966, 0.8337, 0.576], ["N", 0.4957, 0.3287, 0.5752], ["N", 0.6663, 0.664, 0.5744], ["N", 0.8302, 0.9903, 0.5755], ["N", 0.6687, 0.1661, 0.5765], ["N", 0.8336, 0.4992, 0.5746], ["N", 0.0002, 0.8323, 0.5741], ["N", 0.9975, 0.3285, 0.5768], ["Ga", 0.166, 0.6645, 0.5341], ["Ga", 0.3356, 0.0024, 0.5347], ["Ga", 0.1673, 0.1679, 0.5354], ["Ga", 0.3311, 0.4998, 0.5344], ["Ga", 0.4997, 0.8339, 0.5352], ["Ga", 0.4993, 0.331, 0.5341], ["Ga", 0.6681, 0.6681, 0.5337], ["Ga", 0.8329, 0.9992, 0.535], ["Ga", 0.6679, 0.1663, 0.5355], ["Ga", 0.8337, 0.4999, 0.5345], ["Ga", 0.9988, 0.8337, 0.5336], ["Ga", 0.999, 0.3316, 0.5357], ["N", 0.0, 0.5, 0.521], ["N", 0.1667, 0.8333, 0.521], ["N", 0.0, 0.0, 0.521], ["N", 0.1667, 0.3333, 0.521], ["N", 0.3333, 0.6667, 0.521], ["N", 0.3333, 0.1667, 0.521], ["N", 0.5, 0.5, 0.521], ["N", 0.6667, 0.8333, 0.521], ["N", 0.5, 0.0, 0.521], ["N", 0.6667, 0.3333, 0.521], ["N", 0.8333, 0.6667, 0.521], ["N", 0.8333, 0.1667, 0.521], ["Ga", 0.0, 0.5, 0.4799], ["Ga", 0.1667, 0.8333, 0.4799], ["Ga", 0.0, 0.0, 0.4799], ["Ga", 0.1667, 0.3333, 0.4799], ["Ga", 0.3333, 0.6667, 0.4799], ["Ga", 0.3333, 0.1667, 0.4799], ["Ga", 0.5, 0.5, 0.4799], ["Ga", 0.6667, 0.8333, 0.4799], ["Ga", 0.5, 0.0, 0.4799], ["Ga", 0.6667, 0.3333, 0.4799], ["Ga", 0.8333, 0.6667, 0.4799], ["Ga", 0.8333, 0.1667, 0.4799], ["N", 0.1667, 0.6667, 0.4665], ["N", 0.3333, 1.0, 0.4665], ["N", 0.1667, 0.1667, 0.4665], ["N", 0.3333, 0.5, 0.4665], ["N", 0.5, 0.8333, 0.4665], ["N", 0.5, 0.3333, 0.4665], ["N", 0.6667, 0.6667, 0.4665], ["N", 0.8333, 1.0, 0.4665], ["N", 0.6667, 0.1667, 0.4665], ["N", 0.8333, 0.5, 0.4665], ["N", 0.0, 0.8333, 0.4665], ["N", 1.0, 0.3333, 0.4665], ["Ga", 0.1667, 0.6667, 0.4254], ["Ga", 0.3333, 1.0, 0.4254], ["Ga", 0.1667, 0.1667, 0.4254], ["Ga", 0.3333, 0.5, 0.4254], ["Ga", 0.5, 0.8333, 0.4254], ["Ga", 0.5, 0.3333, 0.4254], ["Ga", 0.6667, 0.6667, 0.4254], ["Ga", 0.8333, 1.0, 0.4254], ["Ga", 0.6667, 0.1667, 0.4254], ["Ga", 0.8333, 0.5, 0.4254], ["Ga", 0.0, 0.8333, 0.4254], ["Ga", 1.0, 0.3333, 0.4254], ["N", 0.0, 0.5, 0.412], ["N", 0.1667, 0.8333, 0.412], ["N", 0.0, 0.0, 0.412], ["N", 0.1667, 0.3333, 0.412], ["N", 0.3333, 0.6667, 0.412], ["N", 0.3333, 0.1667, 0.412], ["N", 0.5, 0.5, 0.412], ["N", 0.6667, 0.8333, 0.412], ["N", 0.5, 0.0, 0.412], ["N", 0.6667, 0.3333, 0.412], ["N", 0.8333, 0.6667, 0.412], ["N", 0.8333, 0.1667, 0.412], ["Ga", 0.0, 0.5, 0.3709], ["Ga", 0.1667, 0.8333, 0.3709], ["Ga", 0.0, 0.0, 0.3709], ["Ga", 0.1667, 0.3333, 0.3709], ["Ga", 0.3333, 0.6667, 0.3709], ["Ga", 0.3333, 0.1667, 0.3709], ["Ga", 0.5, 0.5, 0.3709], ["Ga", 0.6667, 0.8333, 0.3709], ["Ga", 0.5, 0.0, 0.3709], ["Ga", 0.6667, 0.3333, 0.3709], ["Ga", 0.8333, 0.6667, 0.3709], ["Ga", 0.8333, 0.1667, 0.3709], ["N", 0.1667, 0.6667, 0.3575], ["N", 0.3333, 1.0, 0.3575], ["N", 0.1667, 0.1667, 0.3575], ["N", 0.3333, 0.5, 0.3575], ["N", 0.5, 0.8333, 0.3575], ["N", 0.5, 0.3333, 0.3575], ["N", 0.6667, 0.6667, 0.3575], ["N", 0.8333, 1.0, 0.3575], ["N", 0.6667, 0.1667, 0.3575], ["N", 0.8333, 0.5, 0.3575], ["N", 0.0, 0.8333, 0.3575], ["N", 1.0, 0.3333, 0.3575], ["H", 0.3333, 1.0, 0.336], ["H", 0.1667, 0.1667, 0.336], ["H", 0.3333, 0.5, 0.336], ["H", 0.5, 0.8333, 0.336], ["H", 0.6667, 0.6667, 0.336], ["H", 0.6667, 0.1667, 0.336], ["H", 0.8333, 0.5, 0.336], ["H", 0.0, 0.8333, 0.336], ["H", 1.0, 0.3333, 0.336], ["Ga", 0.0039, 0.5056, 0.9981], ["Ga", 0.1657, 0.8331, 0.0079], ["Ga", 0.0058, 0.9982, 0.9961], ["Ga", 0.1657, 0.3336, 0.0018], ["Ga", 0.3386, 0.6771, 0.0005], ["Ga", 0.3317, 0.1675, 0.0075], ["Ga", 0.4963, 0.4992, 0.9982], ["Ga", 0.6734, 0.8406, 0.0011], ["Ga", 0.4983, 0.0097, 0.0014], ["Ga", 0.6716, 0.3343, 0.995], ["Ga", 0.8332, 0.6642, 0.9989], ["Ga", 0.84, 0.1689, 0.9958], ["N", 0.1689, 0.6688, 0.0146], ["N", 0.3298, 0.0005, 0.0165], ["N", 0.1645, 0.1643, 0.0146], ["N", 0.3347, 0.5055, 0.0134], ["N", 0.5055, 0.8438, 0.0138], ["N", 0.5034, 0.3338, 0.0119], ["N", 0.6658, 0.6662, 0.0127], ["N", 0.8443, 0.006, 0.0124], ["N", 0.6727, 0.1714, 0.0119], ["N", 0.833, 0.4986, 0.0123], ["N", 0.9982, 0.8323, 0.0136], ["N", 0.9999, 0.3371, 0.013], ["Ga", 0.1664, 0.6641, 0.0554], ["Ga", 0.3343, 0.9999, 0.0571], ["Ga", 0.1639, 0.1658, 0.0553], ["Ga", 0.3339, 0.501, 0.0542], ["Ga", 0.5012, 0.8348, 0.0545], ["Ga", 0.5039, 0.3363, 0.0542], ["Ga", 0.6664, 0.6665, 0.0537], ["Ga", 0.8355, 0.0024, 0.0533], ["Ga", 0.6697, 0.169, 0.0531], ["Ga", 0.8332, 0.4993, 0.0532], ["Ga", 0.9971, 0.8335, 0.0548], ["Ga", 0.9985, 0.3331, 0.0536], ["N", 0.0, 0.5, 0.068], ["N", 0.1667, 0.8333, 0.068], ["N", 0.0, 0.0, 0.068], ["N", 0.1667, 0.3333, 0.068], ["N", 0.3333, 0.6667, 0.068], ["N", 0.3333, 0.1667, 0.068], ["N", 0.5, 0.5, 0.068], ["N", 0.6667, 0.8333, 0.068], ["N", 0.5, 0.0, 0.068], ["N", 0.6667, 0.3333, 0.068], ["N", 0.8333, 0.6667, 0.068], ["N", 0.8333, 0.1667, 0.068], ["Ga", 0.0, 0.5, 0.109], ["Ga", 0.1667, 0.8333, 0.109], ["Ga", 0.0, 0.0, 0.109], ["Ga", 0.1667, 0.3333, 0.109], ["Ga", 0.3333, 0.6667, 0.109], ["Ga", 0.3333, 0.1667, 0.109], ["Ga", 0.5, 0.5, 0.109], ["Ga", 0.6667, 0.8333, 0.109], ["Ga", 0.5, 0.0, 0.109], ["Ga", 0.6667, 0.3333, 0.109], ["Ga", 0.8333, 0.6667, 0.109], ["Ga", 0.8333, 0.1667, 0.109], ["N", 0.1667, 0.6667, 0.1225], ["N", 0.3333, 1.0, 0.1225], ["N", 0.1667, 0.1667, 0.1225], ["N", 0.3333, 0.5, 0.1225], ["N", 0.5, 0.8333, 0.1225], ["N", 0.5, 0.3333, 0.1225], ["N", 0.6667, 0.6667, 0.1225], ["N", 0.8333, 1.0, 0.1225], ["N", 0.6667, 0.1667, 0.1225], ["N", 0.8333, 0.5, 0.1225], ["N", 0.0, 0.8333, 0.1225], ["N", 1.0, 0.3333, 0.1225], ["Ga", 0.1667, 0.6667, 0.1636], ["Ga", 0.3333, 1.0, 0.1636], ["Ga", 0.1667, 0.1667, 0.1636], ["Ga", 0.3333, 0.5, 0.1636], ["Ga", 0.5, 0.8333, 0.1636], ["Ga", 0.5, 0.3333, 0.1636], ["Ga", 0.6667, 0.6667, 0.1636], ["Ga", 0.8333, 1.0, 0.1636], ["Ga", 0.6667, 0.1667, 0.1636], ["Ga", 0.8333, 0.5, 0.1636], ["Ga", 0.0, 0.8333, 0.1636], ["Ga", 1.0, 0.3333, 0.1636], ["N", 0.0, 0.5, 0.177], ["N", 0.1667, 0.8333, 0.177], ["N", 0.0, 0.0, 0.177], ["N", 0.1667, 0.3333, 0.177], ["N", 0.3333, 0.6667, 0.177], ["N", 0.3333, 0.1667, 0.177], ["N", 0.5, 0.5, 0.177], ["N", 0.6667, 0.8333, 0.177], ["N", 0.5, 0.0, 0.177], ["N", 0.6667, 0.3333, 0.177], ["N", 0.8333, 0.6667, 0.177], ["N", 0.8333, 0.1667, 0.177], ["Ga", 0.0, 0.5, 0.2181], ["Ga", 0.1667, 0.8333, 0.2181], ["Ga", 0.0, 0.0, 0.2181], ["Ga", 0.1667, 0.3333, 0.2181], ["Ga", 0.3333, 0.6667, 0.2181], ["Ga", 0.3333, 0.1667, 0.2181], ["Ga", 0.5, 0.5, 0.2181], ["Ga", 0.6667, 0.8333, 0.2181], ["Ga", 0.5, 0.0, 0.2181], ["Ga", 0.6667, 0.3333, 0.2181], ["Ga", 0.8333, 0.6667, 0.2181], ["Ga", 0.8333, 0.1667, 0.2181], ["N", 0.1667, 0.6667, 0.2315], ["N", 0.3333, 1.0, 0.2315], ["N", 0.1667, 0.1667, 0.2315], ["N", 0.3333, 0.5, 0.2315], ["N", 0.5, 0.8333, 0.2315], ["N", 0.5, 0.3333, 0.2315], ["N", 0.6667, 0.6667, 0.2315], ["N", 0.8333, 1.0, 0.2315], ["N", 0.6667, 0.1667, 0.2315], ["N", 0.8333, 0.5, 0.2315], ["N", 0.0, 0.8333, 0.2315], ["N", 1.0, 0.3333, 0.2315], ["H", 0.3333, 1.0, 0.2529], ["H", 0.1667, 0.1667, 0.2529], ["H", 0.3333, 0.5, 0.2529], ["H", 0.5, 0.8333, 0.2529], ["H", 0.6667, 0.6667, 0.2529], ["H", 0.6667, 0.1667, 0.2529], ["H", 0.8333, 0.5, 0.2529], ["H", 0.0, 0.8333, 0.2529], ["H", 1.0, 0.3333, 0.2529], ["O", 0.5294, 0.7308, 0.8192], ["Tb", 0.8924, 0.9055, 0.8724], ["O", 0.0094, 0.5833, 0.6855], ["Tb", 0.1509, 0.1714, 0.6546], ["O", 0.3418, 0.6643, 0.6892], ["Tb", 0.0547, 0.643, 0.7719], ["O", 0.7829, 0.284, 0.8864], ["O", 0.0855, 0.3527, 0.7412], ["O", 0.4498, 0.032, 0.9657], ["O", 0.3435, 0.7079, 0.9629], ["O", 0.1551, 0.8009, 0.7371], ["O", 0.1831, 0.356, 0.6297], ["Tb", 0.4157, 0.201, 0.7186], ["O", 0.081, 0.8108, 0.802], ["O", 0.3358, 0.1743, 0.6305], ["O", 0.2562, 0.6528, 0.7701], ["Tb", 0.6579, 0.5023, 0.7514], ["Tb", 0.4836, 0.8281, 0.6528], ["O", 0.2553, 0.475, 0.8576], ["O", 0.7862, 0.6707, 0.6803], ["O", 0.3128, 0.6669, 0.6284], ["Tb", 0.6689, 0.6241, 0.8177], ["O", 0.2817, 0.2537, 0.9144], ["O", 0.7982, 0.7277, 0.9039], ["O", 0.7495, 0.7028, 0.7761], ["Tb", 0.2762, 0.5934, 0.8141], ["O", 0.0229, 0.5355, 0.9604], ["O", 0.7529, 0.2916, 0.6752], ["La", 0.0065, 0.3231, 0.8681], ["O", 0.8043, 0.1139, 0.7218], ["O", 0.4646, 0.0151, 0.9068], ["O", 0.2254, 0.1739, 0.6987], ["O", 0.9934, 0.5022, 0.6277], ["Tb", 0.7057, 0.8688, 0.7275], ["La", 0.8952, 0.3829, 0.7174], ["Tb", 0.5205, 0.1929, 0.6552], ["O", 0.0631, 0.3607, 0.9159], ["O", 0.681, 0.8521, 0.9629], ["Tb", 0.3393, 0.2588, 0.7862], ["O", 0.2895, 0.7795, 0.8397], ["La", 0.7259, 0.494, 0.8825], ["Tb", 0.818, 0.1313, 0.6722], ["O", 0.861, 0.3448, 0.7735], ["O", 0.8247, 0.0313, 0.7793], ["O", 0.8388, 0.8624, 0.828], ["O", 0.6658, 0.9459, 0.867], ["Tb", 0.8782, 0.3659, 0.9334], ["O", 0.4311, 0.0241, 0.6939], ["Tb", 0.7086, 0.97, 0.8196], ["Tb", 0.0581, 0.7102, 0.8441], ["Tb", 0.8285, 0.8526, 0.6492], ["O", 0.4854, 0.4922, 0.9598], ["O", 0.5214, 0.2732, 0.8849], ["Tb", 0.9453, 0.9087, 0.7816], ["O", 0.596, 0.1063, 0.8204], ["O", 0.5737, 0.628, 0.725], ["O", 0.0103, 0.122, 0.8843], ["La", 0.4466, 0.1954, 0.9316], ["O", 0.9531, 0.0234, 0.6795], ["O", 0.6726, 0.3329, 0.956], ["O", 0.3183, 0.1516, 0.828], ["O", 0.6579, 0.3546, 0.6257], ["La", 0.3428, 0.9757, 0.8081], ["O", 0.1765, 0.3126, 0.9649], ["O", 0.6609, 0.8667, 0.6814], ["O", 0.82, 0.5547, 0.8388], ["O", 0.4036, 0.0983, 0.7654], ["Tb", 0.5614, 0.576, 0.6824], ["O", 0.0502, 0.9924, 0.9593], ["La", 0.2829, 0.5051, 0.9373], ["O", 0.4911, 0.693, 0.9156], ["O", 0.5287, 0.8873, 0.7446], ["La", 0.4714, 0.7035, 0.8676], ["La", 0.5252, 0.9039, 0.9392], ["O", 0.5019, 0.0084, 0.6297], ["Tb", 0.5944, 0.1107, 0.8707], ["O", 0.0244, 0.9905, 0.6261], ["La", 0.3197, 0.5143, 0.7429], ["Tb", 0.7861, 0.3577, 0.8138], ["Tb", 0.0107, 0.2594, 0.7846], ["La", 0.6413, 0.1235, 0.757], ["O", 0.9257, 0.9028, 0.7343], ["O", 0.054, 0.8479, 0.8778], ["O", 0.4172, 0.3671, 0.7462], ["Tb", 0.8303, 0.5093, 0.6532], ["O", 0.9492, 0.5599, 0.9013], ["O", 0.5501, 0.5371, 0.8606], ["O", 0.5187, 0.3663, 0.6831], ["O", 0.8399, 0.6725, 0.9608], ["Tb", 0.056, 0.1617, 0.9316], ["La", 0.3367, 0.2997, 0.8662], ["Tb", 0.0401, 0.1393, 0.721], ["O", 0.856, 0.1758, 0.9574], ["O", 0.0358, 0.3032, 0.6824], ["Tb", 0.3474, 0.8325, 0.7188], ["O", 0.6082, 0.4156, 0.7957], ["O", 0.2621, 0.41, 0.7919], ["Tb", 0.6616, 0.6765, 0.9407], ["O", 0.8852, 0.2169, 0.8263], ["O", 0.8844, 0.583, 0.7398], ["O", 0.6224, 0.7786, 0.6268], ["O", 0.1142, 0.1317, 0.7715], ["La", 0.0141, 0.7515, 0.9258], ["O", 0.0414, 0.5245, 0.817], ["Tb", 0.1468, 0.5082, 0.6583], ["O", 0.6477, 0.303, 0.733], ["O", 0.8256, 0.1047, 0.628], ["O", 0.8386, 0.6785, 0.6258], ["Tb", 0.9757, 0.7524, 0.7104]]}, "definitions": "The barrier for holes is the channel's valence edge less the insulator's, and that for electrons is the insulator's conduction edge less the channel's. By our own rule, the glass's valence edge passes over one filled level for every 20 anions, which in oxides usually puts it 0.2 to 0.7 eV under the highest, and with nitrogen can put it further. Its conduction edge passes over up to as many empty levels that are spread over fewer than ten atoms.", "run_times": ["r²SCAN and HSE06 on the channel's crystal in our DFT code (4 atoms): 11 s on 16 vCPUs (Intel Xeon).", "melt, quench and vibrations of the glass with PET-MAD, 6 runs (100 atoms): 1,572 to 2,591 s each on 4 vCPUs (AMD EPYC).", "r²SCAN relaxation of the glass in our DFT code, 6 runs (100 atoms): 212 to 774 s each on 16 vCPUs (AMD EPYC, Intel Xeon).", "levels of the glass in our DFT code, once with HSE06 and twice with dielectric-dependent PBE0, 6 runs (100 atoms): 297 to 565 s each on 16 vCPUs (AMD EPYC, Intel Xeon).", "melt and quench of the insulator on the channel with PET-MAD, 10 runs (277 atoms): 703 to 4,373 s each on 16 vCPUs (AMD EPYC, Intel Xeon).", "r²SCAN relaxation of the stack in our DFT code, 10 runs (367 atoms): 585 to 1,460 s each on 16 vCPUs (AMD EPYC, Intel Xeon)."]}